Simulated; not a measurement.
{"material": "amorphous Ga₀.₉Zr₀.₁O₁.₅₅ on GaN", "family": "amorphous insulators on GaN and silicon carbide", "design": {"channel": "GaN", "host": "Ga", "guest": "Zr", "share": 0.1, "nitrogen": 0}, "what": "one periodic stack of amorphous Ga₀.₉Zr₀.₁O₁.₅₅ and GaN(0001), with two interfaces", "formula": "Ga164Zr5H18N120O85", "method": "Quenched from the melt with the learned potential PET-MAD, and partly relaxed in r²SCAN with the channel's inner planes held. The barriers use this stack's line-up, HSE06 edges for the channel, and dielectric-dependent PBE0 edges for the vibrating glass. The channel is two mirrored halves, whose backs are capped with hydrogen and face each other across a gap.", "check_against_measurements": {"summary": "Barriers for holes were compared with 18 photoemission values from three groups, mostly of simple oxides on GaN. A change of insulator within one group's values was 0.63 eV off, against 1.03 eV for predicting no change, but among the metal oxides alone it was hardly better than predicting no change. Barriers for electrons failed the same check (1.6 eV off, no better than no change), and oxynitrides, the interface's own dipole and the other properties are unchecked.", "properties": {"barrier for holes": {"bar": "missed, with an error in a change of 0.63 eV, where 0.5 was allowed and predicting no change gives 1.03", "least_change_taken_as_resolved": "0.65 eV"}}, "failed": {"barrier for electrons": "an error in a change of 1.63 eV, against a bar of 0.50 and 1.60 for predicting no change"}}, "known_limit": "Against 12 measured cases on GaN and SiC, ten of this method's conduction edges were within about 0.8 eV, as often high as low. MgO's was about 3 eV too low, and that of an oxide of Al and Ti 1.5 eV too high. So a change in the barrier for electrons between insulators was no better than predicting none.", "caveats": ["By our own rule, a cell is partly crystallised if its cations' strongest Bragg peak is over half a perfect crystal's. Glassy ones have 0.15 to 0.4 of it, and some lie between.", "The hybrid's gaps of these glasses can miss those of real films by about 2 eV either way. Silica's is 9.9 eV against a measured 8.9 (Afanas'ev and Stesmans, 2000), and MgO's barriers on GaN are 2.3 eV for holes and 0.1 for electrons, against a measured 1.2 and 2.8 (Supardan and colleagues, 2019)."], "against_photoemission": "This very pair wasn't compared. In the check's Ga₂O₃ on GaN, the insulator's conduction edge over the channel's valence edge is 0.38 eV below one group's measured value, and the barrier for holes is within 0.1 eV of one group's measured value. This design may miss by another amount.", "quench_ps": 13.8, "partly_crystallised": false, "strongest_bragg_peak_of_the_cations": 0.279, "barriers_ev": {"electrons": 0.605, "holes": 1.166}, "r2scan_gap_at_one_k_point_ev": 2.11, "largest_force_left_ev_angstrom": 0.082, "structure_from_learned_potential": {"lattice_angstrom": [[9.567, 5.524, 0.0], [-9.567, 5.524, 0.0], [0.0, 0.0, 46.023]], "sites_fractional": [["Ga", 0.0005, 0.4964, 0.6085], ["Ga", 0.1611, 0.8257, 0.6096], ["Ga", 0.9977, 0.9934, 0.6084], ["Ga", 0.1658, 0.3329, 0.6067], ["Ga", 0.3352, 0.6653, 0.6086], ["Ga", 0.3311, 0.1656, 0.6082], ["Ga", 0.4958, 0.495, 0.6078], ["Ga", 0.663, 0.8285, 0.6097], ["Ga", 0.5025, 0.0022, 0.6134], ["Ga", 0.66, 0.328, 0.6096], ["Ga", 0.8296, 0.6594, 0.6097], ["Ga", 0.8314, 0.1607, 0.6094], ["N", 0.1673, 0.665, 0.5952], ["N", 0.3319, 0.9956, 0.5978], ["N", 0.1628, 0.1625, 0.5949], ["N", 0.333, 0.4989, 0.5937], ["N", 0.4995, 0.8365, 0.5962], ["N", 0.4956, 0.3291, 0.5941], ["N", 0.6655, 0.663, 0.5959], ["N", 0.8313, 0.9934, 0.5954], ["N", 0.6657, 0.1642, 0.5964], ["N", 0.8308, 0.4935, 0.5959], ["N", 0.9956, 0.8261, 0.5954], ["N", 0.9958, 0.3284, 0.5952], ["Ga", 0.1671, 0.6668, 0.553], ["Ga", 0.334, 0.9991, 0.5541], ["Ga", 0.1663, 0.166, 0.5527], ["Ga", 0.3338, 0.5004, 0.5523], ["Ga", 0.5001, 0.8347, 0.5538], ["Ga", 0.4997, 0.3329, 0.5525], ["Ga", 0.6669, 0.6667, 0.5533], ["Ga", 0.833, 0.999, 0.5532], ["Ga", 0.6661, 0.166, 0.5538], ["Ga", 0.8328, 0.4989, 0.5534], ["Ga", 0.9993, 0.8321, 0.5531], ["Ga", 0.9989, 0.3326, 0.5529], ["N", 0.0, 0.5, 0.5393], ["N", 0.1667, 0.8333, 0.5393], ["N", 0.0, 0.0, 0.5393], ["N", 0.1667, 0.3333, 0.5393], ["N", 0.3333, 0.6667, 0.5393], ["N", 0.3333, 0.1667, 0.5393], ["N", 0.5, 0.5, 0.5393], ["N", 0.6667, 0.8333, 0.5393], ["N", 0.5, 0.0, 0.5393], ["N", 0.6667, 0.3333, 0.5393], ["N", 0.8333, 0.6667, 0.5393], ["N", 0.8333, 0.1667, 0.5393], ["Ga", 0.0, 0.5, 0.4968], ["Ga", 0.1667, 0.8333, 0.4968], ["Ga", 0.0, 0.0, 0.4968], ["Ga", 0.1667, 0.3333, 0.4968], ["Ga", 0.3333, 0.6667, 0.4968], ["Ga", 0.3333, 0.1667, 0.4968], ["Ga", 0.5, 0.5, 0.4968], ["Ga", 0.6667, 0.8333, 0.4968], ["Ga", 0.5, 0.0, 0.4968], ["Ga", 0.6667, 0.3333, 0.4968], ["Ga", 0.8333, 0.6667, 0.4968], ["Ga", 0.8333, 0.1667, 0.4968], ["N", 0.1667, 0.6667, 0.4829], ["N", 0.3333, 1.0, 0.4829], ["N", 0.1667, 0.1667, 0.4829], ["N", 0.3333, 0.5, 0.4829], ["N", 0.5, 0.8333, 0.4829], ["N", 0.5, 0.3333, 0.4829], ["N", 0.6667, 0.6667, 0.4829], ["N", 0.8333, 1.0, 0.4829], ["N", 0.6667, 0.1667, 0.4829], ["N", 0.8333, 0.5, 0.4829], ["N", 0.0, 0.8333, 0.4829], ["N", 1.0, 0.3333, 0.4829], ["Ga", 0.1667, 0.6667, 0.4404], ["Ga", 0.3333, 1.0, 0.4404], ["Ga", 0.1667, 0.1667, 0.4404], ["Ga", 0.3333, 0.5, 0.4404], ["Ga", 0.5, 0.8333, 0.4404], ["Ga", 0.5, 0.3333, 0.4404], ["Ga", 0.6667, 0.6667, 0.4404], ["Ga", 0.8333, 1.0, 0.4404], ["Ga", 0.6667, 0.1667, 0.4404], ["Ga", 0.8333, 0.5, 0.4404], ["Ga", 0.0, 0.8333, 0.4404], ["Ga", 1.0, 0.3333, 0.4404], ["N", 0.0, 0.5, 0.4264], ["N", 0.1667, 0.8333, 0.4264], ["N", 0.0, 0.0, 0.4264], ["N", 0.1667, 0.3333, 0.4264], ["N", 0.3333, 0.6667, 0.4264], ["N", 0.3333, 0.1667, 0.4264], ["N", 0.5, 0.5, 0.4264], ["N", 0.6667, 0.8333, 0.4264], ["N", 0.5, 0.0, 0.4264], ["N", 0.6667, 0.3333, 0.4264], ["N", 0.8333, 0.6667, 0.4264], ["N", 0.8333, 0.1667, 0.4264], ["Ga", 0.0, 0.5, 0.3839], ["Ga", 0.1667, 0.8333, 0.3839], ["Ga", 0.0, 0.0, 0.3839], ["Ga", 0.1667, 0.3333, 0.3839], ["Ga", 0.3333, 0.6667, 0.3839], ["Ga", 0.3333, 0.1667, 0.3839], ["Ga", 0.5, 0.5, 0.3839], ["Ga", 0.6667, 0.8333, 0.3839], ["Ga", 0.5, 0.0, 0.3839], ["Ga", 0.6667, 0.3333, 0.3839], ["Ga", 0.8333, 0.6667, 0.3839], ["Ga", 0.8333, 0.1667, 0.3839], ["N", 0.1667, 0.6667, 0.37], ["N", 0.3333, 1.0, 0.37], ["N", 0.1667, 0.1667, 0.37], ["N", 0.3333, 0.5, 0.37], ["N", 0.5, 0.8333, 0.37], ["N", 0.5, 0.3333, 0.37], ["N", 0.6667, 0.6667, 0.37], ["N", 0.8333, 1.0, 0.37], ["N", 0.6667, 0.1667, 0.37], ["N", 0.8333, 0.5, 0.37], ["N", 0.0, 0.8333, 0.37], ["N", 1.0, 0.3333, 0.37], ["H", 0.3333, 1.0, 0.3478], ["H", 0.1667, 0.1667, 0.3478], ["H", 0.3333, 0.5, 0.3478], ["H", 0.5, 0.8333, 0.3478], ["H", 0.6667, 0.6667, 0.3478], ["H", 0.6667, 0.1667, 0.3478], ["H", 0.8333, 0.5, 0.3478], ["H", 0.0, 0.8333, 0.3478], ["H", 1.0, 0.3333, 0.3478], ["Ga", 0.0068, 0.501, 0.0001], ["Ga", 0.1712, 0.8368, 0.999], ["Ga", 0.005, 0.0035, 0.0008], ["Ga", 0.1704, 0.3363, 0.9979], ["Ga", 0.3399, 0.6674, 0.999], ["Ga", 0.3355, 0.1707, 0.0002], ["Ga", 0.5043, 0.4961, 0.0021], ["Ga", 0.6714, 0.8337, 0.0032], ["Ga", 0.4973, 0.9992, 0.9997], ["Ga", 0.6689, 0.3313, 0.9991], ["Ga", 0.8412, 0.6662, 0.9973], ["Ga", 0.8308, 0.1644, 0.0003], ["N", 0.1745, 0.6711, 0.0136], ["N", 0.3336, 0.0028, 0.0139], ["N", 0.17, 0.1714, 0.0139], ["N", 0.3367, 0.5002, 0.0139], ["N", 0.5023, 0.8347, 0.0137], ["N", 0.5034, 0.3307, 0.0147], ["N", 0.6736, 0.6655, 0.0141], ["N", 0.8374, 0.0017, 0.0148], ["N", 0.6654, 0.1642, 0.0142], ["N", 0.8369, 0.4976, 0.0132], ["N", 0.004, 0.8358, 0.0134], ["N", 0.001, 0.3307, 0.013], ["Ga", 0.1681, 0.6678, 0.056], ["Ga", 0.333, 0.0002, 0.0562], ["Ga", 0.1674, 0.1679, 0.0561], ["Ga", 0.3332, 0.4998, 0.0561], ["Ga", 0.4994, 0.8334, 0.0563], ["Ga", 0.5006, 0.3324, 0.0567], ["Ga", 0.6684, 0.6661, 0.0564], ["Ga", 0.8344, 0.0009, 0.0568], ["Ga", 0.6664, 0.1665, 0.0562], ["Ga", 0.8336, 0.4997, 0.0556], ["Ga", 0.0003, 0.8332, 0.0558], ["Ga", 0.0004, 0.333, 0.0558], ["N", 0.0, 0.5, 0.0703], ["N", 0.1667, 0.8333, 0.0703], ["N", 0.0, 0.0, 0.0703], ["N", 0.1667, 0.3333, 0.0703], ["N", 0.3333, 0.6667, 0.0703], ["N", 0.3333, 0.1667, 0.0703], ["N", 0.5, 0.5, 0.0703], ["N", 0.6667, 0.8333, 0.0703], ["N", 0.5, 0.0, 0.0703], ["N", 0.6667, 0.3333, 0.0703], ["N", 0.8333, 0.6667, 0.0703], ["N", 0.8333, 0.1667, 0.0703], ["Ga", 0.0, 0.5, 0.1129], ["Ga", 0.1667, 0.8333, 0.1129], ["Ga", 0.0, 0.0, 0.1129], ["Ga", 0.1667, 0.3333, 0.1129], ["Ga", 0.3333, 0.6667, 0.1129], ["Ga", 0.3333, 0.1667, 0.1129], ["Ga", 0.5, 0.5, 0.1129], ["Ga", 0.6667, 0.8333, 0.1129], ["Ga", 0.5, 0.0, 0.1129], ["Ga", 0.6667, 0.3333, 0.1129], ["Ga", 0.8333, 0.6667, 0.1129], ["Ga", 0.8333, 0.1667, 0.1129], ["N", 0.1667, 0.6667, 0.1268], ["N", 0.3333, 1.0, 0.1268], ["N", 0.1667, 0.1667, 0.1268], ["N", 0.3333, 0.5, 0.1268], ["N", 0.5, 0.8333, 0.1268], ["N", 0.5, 0.3333, 0.1268], ["N", 0.6667, 0.6667, 0.1268], ["N", 0.8333, 1.0, 0.1268], ["N", 0.6667, 0.1667, 0.1268], ["N", 0.8333, 0.5, 0.1268], ["N", 0.0, 0.8333, 0.1268], ["N", 1.0, 0.3333, 0.1268], ["Ga", 0.1667, 0.6667, 0.1693], ["Ga", 0.3333, 1.0, 0.1693], ["Ga", 0.1667, 0.1667, 0.1693], ["Ga", 0.3333, 0.5, 0.1693], ["Ga", 0.5, 0.8333, 0.1693], ["Ga", 0.5, 0.3333, 0.1693], ["Ga", 0.6667, 0.6667, 0.1693], ["Ga", 0.8333, 1.0, 0.1693], ["Ga", 0.6667, 0.1667, 0.1693], ["Ga", 0.8333, 0.5, 0.1693], ["Ga", 0.0, 0.8333, 0.1693], ["Ga", 1.0, 0.3333, 0.1693], ["N", 0.0, 0.5, 0.1832], ["N", 0.1667, 0.8333, 0.1832], ["N", 0.0, 0.0, 0.1832], ["N", 0.1667, 0.3333, 0.1832], ["N", 0.3333, 0.6667, 0.1832], ["N", 0.3333, 0.1667, 0.1832], ["N", 0.5, 0.5, 0.1832], ["N", 0.6667, 0.8333, 0.1832], ["N", 0.5, 0.0, 0.1832], ["N", 0.6667, 0.3333, 0.1832], ["N", 0.8333, 0.6667, 0.1832], ["N", 0.8333, 0.1667, 0.1832], ["Ga", 0.0, 0.5, 0.2257], ["Ga", 0.1667, 0.8333, 0.2257], ["Ga", 0.0, 0.0, 0.2257], ["Ga", 0.1667, 0.3333, 0.2257], ["Ga", 0.3333, 0.6667, 0.2257], ["Ga", 0.3333, 0.1667, 0.2257], ["Ga", 0.5, 0.5, 0.2257], ["Ga", 0.6667, 0.8333, 0.2257], ["Ga", 0.5, 0.0, 0.2257], ["Ga", 0.6667, 0.3333, 0.2257], ["Ga", 0.8333, 0.6667, 0.2257], ["Ga", 0.8333, 0.1667, 0.2257], ["N", 0.1667, 0.6667, 0.2396], ["N", 0.3333, 1.0, 0.2396], ["N", 0.1667, 0.1667, 0.2396], ["N", 0.3333, 0.5, 0.2396], ["N", 0.5, 0.8333, 0.2396], ["N", 0.5, 0.3333, 0.2396], ["N", 0.6667, 0.6667, 0.2396], ["N", 0.8333, 1.0, 0.2396], ["N", 0.6667, 0.1667, 0.2396], ["N", 0.8333, 0.5, 0.2396], ["N", 0.0, 0.8333, 0.2396], ["N", 1.0, 0.3333, 0.2396], ["H", 0.3333, 1.0, 0.2618], ["H", 0.1667, 0.1667, 0.2618], ["H", 0.3333, 0.5, 0.2618], ["H", 0.5, 0.8333, 0.2618], ["H", 0.6667, 0.6667, 0.2618], ["H", 0.6667, 0.1667, 0.2618], ["H", 0.8333, 0.5, 0.2618], ["H", 0.0, 0.8333, 0.2618], ["H", 1.0, 0.3333, 0.2618], ["O", 0.9451, 0.5667, 0.8527], ["Ga", 0.3922, 0.0608, 0.8191], ["Zr", 0.5016, 0.1896, 0.6839], ["O", 0.0534, 0.528, 0.9613], ["O", 0.0584, 0.3986, 0.6982], ["O", 0.6802, 0.8289, 0.9628], ["O", 0.6912, 0.114, 0.9063], ["O", 0.7845, 0.1242, 0.9607], ["O", 0.3795, 0.3945, 0.7976], ["O", 0.713, 0.4643, 0.798], ["O", 0.0016, 0.0382, 0.9609], ["O", 0.8253, 0.1253, 0.6487], ["Ga", 0.3059, 0.3268, 0.6677], ["O", 0.6826, 0.8117, 0.7444], ["Ga", 0.0308, 0.1459, 0.7774], ["O", 0.4876, 0.0367, 0.8498], ["O", 0.7972, 0.2357, 0.801], ["Ga", 0.9534, 0.3816, 0.7794], ["O", 0.1905, 0.0325, 0.9151], ["Ga", 0.5411, 0.66, 0.9482], ["Ga", 0.8778, 0.6103, 0.8176], ["O", 0.6227, 0.6221, 0.6933], ["O", 0.5852, 0.8816, 0.8132], ["Ga", 0.1704, 0.9942, 0.6664], ["O", 0.8873, 0.0271, 0.8045], ["Ga", 0.0274, 0.6755, 0.9424], ["O", 0.3679, 0.652, 0.9585], ["Ga", 0.7072, 0.9754, 0.883], ["Ga", 0.1854, 0.5096, 0.6681], ["Ga", 0.457, 0.651, 0.89], ["O", 0.6705, 0.3862, 0.6985], ["Ga", 0.6714, 0.6559, 0.7315], ["Ga", 0.2642, 0.4621, 0.7726], ["O", 0.972, 0.9796, 0.7505], ["O", 0.3123, 0.6205, 0.7981], ["Ga", 0.7897, 0.5415, 0.8755], ["Zr", 0.5325, 0.7877, 0.7742], ["O", 0.2969, 0.9984, 0.6931], ["O", 0.9574, 0.7945, 0.8008], ["O", 0.6666, 0.3252, 0.8532], ["O", 0.1228, 0.8167, 0.6501], ["Ga", 0.4061, 0.4331, 0.7246], ["O", 0.3128, 0.1633, 0.6489], ["O", 0.0341, 0.5211, 0.6482], ["O", 0.4264, 0.5855, 0.75], ["O", 0.2157, 0.3643, 0.848], ["O", 0.8213, 0.945, 0.9087], ["O", 0.0915, 0.3324, 0.7917], ["Ga", 0.2925, 0.5517, 0.8358], ["O", 0.1187, 0.5179, 0.755], ["O", 0.3736, 0.8136, 0.7553], ["O", 0.4064, 0.3009, 0.6973], ["Ga", 0.7462, 0.0548, 0.8183], ["O", 0.2315, 0.8744, 0.8744], ["O", 0.2171, 0.6858, 0.6958], ["Ga", 0.681, 0.2992, 0.815], ["Ga", 0.6358, 0.1585, 0.7565], ["O", 0.4722, 0.0018, 0.9595], ["O", 0.5047, 0.8317, 0.695], ["Ga", 0.1937, 0.5195, 0.9395], ["O", 0.3423, 0.6489, 0.648], ["O", 0.5255, 0.4958, 0.9623], ["O", 0.5329, 0.0356, 0.6543], ["Ga", 0.8872, 0.8544, 0.8846], ["O", 0.2766, 0.5232, 0.903], ["Ga", 0.217, 0.0344, 0.8762], ["O", 0.1296, 0.798, 0.7496], ["Ga", 0.9804, 0.8214, 0.759], ["O", 0.1801, 0.3484, 0.9575], ["O", 0.8228, 0.6234, 0.6502], ["O", 0.7474, 0.622, 0.8441], ["O", 0.4899, 0.4856, 0.648], ["O", 0.8748, 0.6648, 0.9589], ["O", 0.6449, 0.3017, 0.9596], ["Ga", 0.779, 0.4756, 0.73], ["O", 0.2453, 0.671, 0.8535], ["O", 0.1726, 0.3482, 0.6464], ["Zr", 0.5287, 0.3612, 0.9278], ["Ga", 0.9947, 0.957, 0.8208], ["Ga", 0.828, 0.9934, 0.9464], ["Ga", 0.9883, 0.6421, 0.6666], ["Ga", 0.8101, 0.9997, 0.7376], ["O", 0.9409, 0.5787, 0.7043], ["O", 0.0082, 0.9875, 0.6494], ["O", 0.1484, 0.1077, 0.801], ["O", 0.2357, 0.3206, 0.7441], ["O", 0.5833, 0.6367, 0.9115], ["O", 0.3787, 0.3319, 0.9009], ["Ga", 0.1585, 0.1713, 0.9381], ["Ga", 0.652, 0.9715, 0.6706], ["O", 0.5733, 0.4648, 0.7458], ["O", 0.3387, 0.4952, 0.6912], ["O", 0.6975, 0.4337, 0.9054], ["O", 0.1155, 0.1756, 0.6904], ["O", 0.082, 0.2054, 0.9059], ["Ga", 0.092, 0.6849, 0.8767], ["Ga", 0.3236, 0.02, 0.9398], ["O", 0.5283, 0.1701, 0.7911], ["O", 0.1084, 0.6288, 0.9129], ["O", 0.9271, 0.7194, 0.8943], ["O", 0.7956, 0.3427, 0.751], ["Ga", 0.4928, 0.6671, 0.6731], ["Ga", 0.6499, 0.4945, 0.6685], ["Ga", 0.9498, 0.0959, 0.6702], ["O", 0.3215, 0.1765, 0.9594], ["O", 0.6672, 0.0113, 0.76], ["Ga", 0.2665, 0.2606, 0.824], ["O", 0.7518, 0.1109, 0.8553], ["O", 0.6163, 0.6693, 0.7961], ["O", 0.4847, 0.1534, 0.9138], ["Ga", 0.0889, 0.2759, 0.7194], ["O", 0.7579, 0.8598, 0.8578], ["O", 0.4675, 0.6067, 0.8515], ["Ga", 0.6342, 0.1441, 0.9417], ["Ga", 0.5647, 0.4874, 0.7864], ["Zr", 0.191, 0.7237, 0.7831], ["O", 0.0388, 0.9706, 0.8593], ["Zr", 0.3611, 0.8684, 0.7139], ["Ga", 0.62, 0.1744, 0.8767], ["O", 0.614, 0.3214, 0.6481], ["O", 0.2688, 0.8844, 0.809], ["O", 0.9937, 0.5603, 0.7956], ["O", 0.9442, 0.1919, 0.746], ["O", 0.8027, 0.0136, 0.6972], ["Ga", 0.6437, 0.7093, 0.8352], ["Ga", 0.229, 0.3461, 0.8889], ["Ga", 0.0804, 0.5538, 0.7192], ["O", 0.3247, 0.152, 0.8443], ["O", 0.5079, 0.8384, 0.8857], ["Ga", 0.3814, 0.8551, 0.8618], ["O", 0.5337, 0.1009, 0.7207], ["O", 0.6398, 0.818, 0.6494], ["O", 0.1818, 0.8474, 0.9583], ["O", 0.8297, 0.6572, 0.7442]]}, "structure_after_r2scan": {"lattice_angstrom": [[9.567, 5.524, 0.0], [-9.567, 5.524, 0.0], [0.0, 0.0, 46.023]], "sites_fractional": [["Ga", 0.9996, 0.4984, 0.6086], ["Ga", 0.1613, 0.8279, 0.6096], ["Ga", 0.9968, 0.9951, 0.6085], ["Ga", 0.1652, 0.3347, 0.6069], ["Ga", 0.3348, 0.6675, 0.6087], ["Ga", 0.3311, 0.168, 0.6084], ["Ga", 0.4949, 0.4964, 0.6079], ["Ga", 0.6621, 0.8307, 0.6098], ["Ga", 0.5015, 0.0045, 0.6135], ["Ga", 0.6598, 0.3301, 0.6103], ["Ga", 0.8293, 0.662, 0.6097], ["Ga", 0.8309, 0.1628, 0.6094], ["N", 0.1668, 0.6667, 0.5952], ["N", 0.3314, 0.9979, 0.5978], ["N", 0.1625, 0.1643, 0.5951], ["N", 0.3325, 0.5008, 0.5939], ["N", 0.4988, 0.8385, 0.5962], ["N", 0.4959, 0.331, 0.5943], ["N", 0.6647, 0.6649, 0.5961], ["N", 0.8308, 0.9951, 0.5955], ["N", 0.6652, 0.1664, 0.5965], ["N", 0.8302, 0.4957, 0.5961], ["N", 0.9955, 0.8283, 0.5954], ["N", 0.9956, 0.3306, 0.5953], ["Ga", 0.1671, 0.667, 0.5531], ["Ga", 0.334, 0.9994, 0.5541], ["Ga", 0.1663, 0.1663, 0.5528], ["Ga", 0.3337, 0.5006, 0.5523], ["Ga", 0.4999, 0.835, 0.5538], ["Ga", 0.4998, 0.3332, 0.5526], ["Ga", 0.6668, 0.6669, 0.5534], ["Ga", 0.8329, 0.9992, 0.5532], ["Ga", 0.666, 0.1665, 0.5539], ["Ga", 0.8325, 0.4991, 0.5535], ["Ga", 0.9992, 0.8324, 0.5531], ["Ga", 0.9989, 0.3329, 0.5529], ["N", 0.0, 0.5, 0.5393], ["N", 0.1667, 0.8333, 0.5393], ["N", 0.0, 0.0, 0.5393], ["N", 0.1667, 0.3333, 0.5393], ["N", 0.3333, 0.6667, 0.5393], ["N", 0.3333, 0.1667, 0.5393], ["N", 0.5, 0.5, 0.5393], ["N", 0.6667, 0.8333, 0.5393], ["N", 0.5, 0.0, 0.5393], ["N", 0.6667, 0.3333, 0.5393], ["N", 0.8333, 0.6667, 0.5393], ["N", 0.8333, 0.1667, 0.5393], ["Ga", 0.0, 0.5, 0.4968], ["Ga", 0.1667, 0.8333, 0.4968], ["Ga", 0.0, 0.0, 0.4968], ["Ga", 0.1667, 0.3333, 0.4968], ["Ga", 0.3333, 0.6667, 0.4968], ["Ga", 0.3333, 0.1667, 0.4968], ["Ga", 0.5, 0.5, 0.4968], ["Ga", 0.6667, 0.8333, 0.4968], ["Ga", 0.5, 0.0, 0.4968], ["Ga", 0.6667, 0.3333, 0.4968], ["Ga", 0.8333, 0.6667, 0.4968], ["Ga", 0.8333, 0.1667, 0.4968], ["N", 0.1667, 0.6667, 0.4829], ["N", 0.3333, 1.0, 0.4829], ["N", 0.1667, 0.1667, 0.4829], ["N", 0.3333, 0.5, 0.4829], ["N", 0.5, 0.8333, 0.4829], ["N", 0.5, 0.3333, 0.4829], ["N", 0.6667, 0.6667, 0.4829], ["N", 0.8333, 1.0, 0.4829], ["N", 0.6667, 0.1667, 0.4829], ["N", 0.8333, 0.5, 0.4829], ["N", 0.0, 0.8333, 0.4829], ["N", 1.0, 0.3333, 0.4829], ["Ga", 0.1667, 0.6667, 0.4404], ["Ga", 0.3333, 1.0, 0.4404], ["Ga", 0.1667, 0.1667, 0.4404], ["Ga", 0.3333, 0.5, 0.4404], ["Ga", 0.5, 0.8333, 0.4404], ["Ga", 0.5, 0.3333, 0.4404], ["Ga", 0.6667, 0.6667, 0.4404], ["Ga", 0.8333, 1.0, 0.4404], ["Ga", 0.6667, 0.1667, 0.4404], ["Ga", 0.8333, 0.5, 0.4404], ["Ga", 0.0, 0.8333, 0.4404], ["Ga", 1.0, 0.3333, 0.4404], ["N", 0.0, 0.5, 0.4264], ["N", 0.1667, 0.8333, 0.4264], ["N", 0.0, 0.0, 0.4264], ["N", 0.1667, 0.3333, 0.4264], ["N", 0.3333, 0.6667, 0.4264], ["N", 0.3333, 0.1667, 0.4264], ["N", 0.5, 0.5, 0.4264], ["N", 0.6667, 0.8333, 0.4264], ["N", 0.5, 0.0, 0.4264], ["N", 0.6667, 0.3333, 0.4264], ["N", 0.8333, 0.6667, 0.4264], ["N", 0.8333, 0.1667, 0.4264], ["Ga", 0.0, 0.5, 0.3839], ["Ga", 0.1667, 0.8333, 0.3839], ["Ga", 0.0, 0.0, 0.3839], ["Ga", 0.1667, 0.3333, 0.3839], ["Ga", 0.3333, 0.6667, 0.3839], ["Ga", 0.3333, 0.1667, 0.3839], ["Ga", 0.5, 0.5, 0.3839], ["Ga", 0.6667, 0.8333, 0.3839], ["Ga", 0.5, 0.0, 0.3839], ["Ga", 0.6667, 0.3333, 0.3839], ["Ga", 0.8333, 0.6667, 0.3839], ["Ga", 0.8333, 0.1667, 0.3839], ["N", 0.1667, 0.6667, 0.37], ["N", 0.3333, 1.0, 0.37], ["N", 0.1667, 0.1667, 0.37], ["N", 0.3333, 0.5, 0.37], ["N", 0.5, 0.8333, 0.37], ["N", 0.5, 0.3333, 0.37], ["N", 0.6667, 0.6667, 0.37], ["N", 0.8333, 1.0, 0.37], ["N", 0.6667, 0.1667, 0.37], ["N", 0.8333, 0.5, 0.37], ["N", 0.0, 0.8333, 0.37], ["N", 1.0, 0.3333, 0.37], ["H", 0.3333, 1.0, 0.3478], ["H", 0.1667, 0.1667, 0.3478], ["H", 0.3333, 0.5, 0.3478], ["H", 0.5, 0.8333, 0.3478], ["H", 0.6667, 0.6667, 0.3478], ["H", 0.6667, 0.1667, 0.3478], ["H", 0.8333, 0.5, 0.3478], ["H", 0.0, 0.8333, 0.3478], ["H", 1.0, 0.3333, 0.3478], ["Ga", 0.0068, 0.5024, 0.0003], ["Ga", 0.171, 0.8383, 0.9993], ["Ga", 0.0043, 0.0049, 0.0005], ["Ga", 0.1698, 0.3356, 0.9993], ["Ga", 0.3397, 0.6691, 0.9999], ["Ga", 0.335, 0.1709, 0.0007], ["Ga", 0.5036, 0.4987, 0.002], ["Ga", 0.6717, 0.8357, 0.0033], ["Ga", 0.4968, 0.0006, 0.9998], ["Ga", 0.6681, 0.3332, 0.9994], ["Ga", 0.8404, 0.6677, 0.9979], ["Ga", 0.8303, 0.1659, 0.0007], ["N", 0.1739, 0.6724, 0.0139], ["N", 0.3337, 0.0036, 0.0142], ["N", 0.1695, 0.171, 0.0143], ["N", 0.3362, 0.5012, 0.0144], ["N", 0.5027, 0.8367, 0.0139], ["N", 0.5029, 0.333, 0.0146], ["N", 0.673, 0.6671, 0.0142], ["N", 0.8375, 0.0035, 0.0149], ["N", 0.6648, 0.1658, 0.0142], ["N", 0.8369, 0.4986, 0.0133], ["N", 0.0039, 0.8377, 0.0135], ["N", 0.0006, 0.3322, 0.0133], ["Ga", 0.1679, 0.668, 0.0561], ["Ga", 0.333, 0.0002, 0.0563], ["Ga", 0.1671, 0.1675, 0.0564], ["Ga", 0.3333, 0.5, 0.0565], ["Ga", 0.4996, 0.8339, 0.0564], ["Ga", 0.5005, 0.3329, 0.0566], ["Ga", 0.6683, 0.6663, 0.0565], ["Ga", 0.8346, 0.0011, 0.0569], ["Ga", 0.6661, 0.1666, 0.0563], ["Ga", 0.8336, 0.4998, 0.0557], ["Ga", 0.0004, 0.8337, 0.0558], ["Ga", 0.0002, 0.3332, 0.056], ["N", 0.0, 0.5, 0.0703], ["N", 0.1667, 0.8333, 0.0703], ["N", 0.0, 0.0, 0.0703], ["N", 0.1667, 0.3333, 0.0703], ["N", 0.3333, 0.6667, 0.0703], ["N", 0.3333, 0.1667, 0.0703], ["N", 0.5, 0.5, 0.0703], ["N", 0.6667, 0.8333, 0.0703], ["N", 0.5, 0.0, 0.0703], ["N", 0.6667, 0.3333, 0.0703], ["N", 0.8333, 0.6667, 0.0703], ["N", 0.8333, 0.1667, 0.0703], ["Ga", 0.0, 0.5, 0.1129], ["Ga", 0.1667, 0.8333, 0.1129], ["Ga", 0.0, 0.0, 0.1129], ["Ga", 0.1667, 0.3333, 0.1129], ["Ga", 0.3333, 0.6667, 0.1129], ["Ga", 0.3333, 0.1667, 0.1129], ["Ga", 0.5, 0.5, 0.1129], ["Ga", 0.6667, 0.8333, 0.1129], ["Ga", 0.5, 0.0, 0.1129], ["Ga", 0.6667, 0.3333, 0.1129], ["Ga", 0.8333, 0.6667, 0.1129], ["Ga", 0.8333, 0.1667, 0.1129], ["N", 0.1667, 0.6667, 0.1268], ["N", 0.3333, 1.0, 0.1268], ["N", 0.1667, 0.1667, 0.1268], ["N", 0.3333, 0.5, 0.1268], ["N", 0.5, 0.8333, 0.1268], ["N", 0.5, 0.3333, 0.1268], ["N", 0.6667, 0.6667, 0.1268], ["N", 0.8333, 1.0, 0.1268], ["N", 0.6667, 0.1667, 0.1268], ["N", 0.8333, 0.5, 0.1268], ["N", 0.0, 0.8333, 0.1268], ["N", 1.0, 0.3333, 0.1268], ["Ga", 0.1667, 0.6667, 0.1693], ["Ga", 0.3333, 1.0, 0.1693], ["Ga", 0.1667, 0.1667, 0.1693], ["Ga", 0.3333, 0.5, 0.1693], ["Ga", 0.5, 0.8333, 0.1693], ["Ga", 0.5, 0.3333, 0.1693], ["Ga", 0.6667, 0.6667, 0.1693], ["Ga", 0.8333, 1.0, 0.1693], ["Ga", 0.6667, 0.1667, 0.1693], ["Ga", 0.8333, 0.5, 0.1693], ["Ga", 0.0, 0.8333, 0.1693], ["Ga", 1.0, 0.3333, 0.1693], ["N", 0.0, 0.5, 0.1832], ["N", 0.1667, 0.8333, 0.1832], ["N", 0.0, 0.0, 0.1832], ["N", 0.1667, 0.3333, 0.1832], ["N", 0.3333, 0.6667, 0.1832], ["N", 0.3333, 0.1667, 0.1832], ["N", 0.5, 0.5, 0.1832], ["N", 0.6667, 0.8333, 0.1832], ["N", 0.5, 0.0, 0.1832], ["N", 0.6667, 0.3333, 0.1832], ["N", 0.8333, 0.6667, 0.1832], ["N", 0.8333, 0.1667, 0.1832], ["Ga", 0.0, 0.5, 0.2257], ["Ga", 0.1667, 0.8333, 0.2257], ["Ga", 0.0, 0.0, 0.2257], ["Ga", 0.1667, 0.3333, 0.2257], ["Ga", 0.3333, 0.6667, 0.2257], ["Ga", 0.3333, 0.1667, 0.2257], ["Ga", 0.5, 0.5, 0.2257], ["Ga", 0.6667, 0.8333, 0.2257], ["Ga", 0.5, 0.0, 0.2257], ["Ga", 0.6667, 0.3333, 0.2257], ["Ga", 0.8333, 0.6667, 0.2257], ["Ga", 0.8333, 0.1667, 0.2257], ["N", 0.1667, 0.6667, 0.2396], ["N", 0.3333, 1.0, 0.2396], ["N", 0.1667, 0.1667, 0.2396], ["N", 0.3333, 0.5, 0.2396], ["N", 0.5, 0.8333, 0.2396], ["N", 0.5, 0.3333, 0.2396], ["N", 0.6667, 0.6667, 0.2396], ["N", 0.8333, 1.0, 0.2396], ["N", 0.6667, 0.1667, 0.2396], ["N", 0.8333, 0.5, 0.2396], ["N", 0.0, 0.8333, 0.2396], ["N", 1.0, 0.3333, 0.2396], ["H", 0.3333, 1.0, 0.2618], ["H", 0.1667, 0.1667, 0.2618], ["H", 0.3333, 0.5, 0.2618], ["H", 0.5, 0.8333, 0.2618], ["H", 0.6667, 0.6667, 0.2618], ["H", 0.6667, 0.1667, 0.2618], ["H", 0.8333, 0.5, 0.2618], ["H", 0.0, 0.8333, 0.2618], ["H", 1.0, 0.3333, 0.2618], ["O", 0.9147, 0.5654, 0.8517], ["Ga", 0.3744, 0.0663, 0.8198], ["Zr", 0.4975, 0.1987, 0.6846], ["O", 0.0566, 0.5312, 0.9614], ["O", 0.0549, 0.4053, 0.6984], ["O", 0.6829, 0.8337, 0.9631], ["O", 0.6855, 0.1273, 0.9062], ["O", 0.7844, 0.1288, 0.9611], ["O", 0.3616, 0.4, 0.7982], ["O", 0.6938, 0.4654, 0.798], ["O", 0.0011, 0.0431, 0.9609], ["O", 0.8232, 0.1276, 0.6486], ["Ga", 0.3052, 0.3334, 0.6678], ["O", 0.6637, 0.8123, 0.7437], ["Ga", 0.0138, 0.1528, 0.7776], ["O", 0.462, 0.0373, 0.8512], ["O", 0.7806, 0.2416, 0.8011], ["Ga", 0.9384, 0.3912, 0.7803], ["O", 0.1819, 0.0349, 0.9156], ["Ga", 0.5425, 0.6675, 0.9477], ["Ga", 0.8551, 0.6156, 0.8171], ["O", 0.6211, 0.6322, 0.6927], ["O", 0.5701, 0.8794, 0.8135], ["Ga", 0.169, 0.9982, 0.6662], ["O", 0.8711, 0.035, 0.8046], ["Ga", 0.0252, 0.6768, 0.9431], ["O", 0.3681, 0.6538, 0.9597], ["Ga", 0.6884, 0.9829, 0.8831], ["Ga", 0.1815, 0.512, 0.6681], ["Ga", 0.4392, 0.6621, 0.8907], ["O", 0.6617, 0.3967, 0.6994], ["Ga", 0.6569, 0.657, 0.7316], ["Ga", 0.2457, 0.4682, 0.7729], ["O", 0.9536, 0.9818, 0.7512], ["O", 0.2955, 0.6266, 0.7984], ["Ga", 0.7578, 0.5426, 0.8739], ["Zr", 0.5151, 0.7898, 0.7736], ["O", 0.293, 0.0046, 0.6935], ["O", 0.9391, 0.8006, 0.801], ["O", 0.641, 0.3263, 0.8538], ["O", 0.1232, 0.8213, 0.6501], ["Ga", 0.3881, 0.4338, 0.7257], ["O", 0.3119, 0.168, 0.6491], ["O", 0.0313, 0.5248, 0.6483], ["O", 0.404, 0.5897, 0.7498], ["O", 0.2017, 0.3705, 0.8491], ["O", 0.8053, 0.9522, 0.9082], ["O", 0.0735, 0.3387, 0.7923], ["Ga", 0.2729, 0.5578, 0.8362], ["O", 0.1051, 0.5253, 0.7556], ["O", 0.3592, 0.8215, 0.755], ["O", 0.396, 0.3026, 0.6984], ["Ga", 0.7273, 0.0576, 0.8181], ["O", 0.2018, 0.8745, 0.8732], ["O", 0.2123, 0.6922, 0.696], ["Ga", 0.664, 0.3026, 0.8159], ["Ga", 0.6271, 0.1656, 0.7576], ["O", 0.4721, 0.0074, 0.9597], ["O", 0.5003, 0.8373, 0.6949], ["Ga", 0.1959, 0.5132, 0.9424], ["O", 0.3389, 0.6522, 0.6482], ["O", 0.524, 0.502, 0.9621], ["O", 0.5285, 0.0396, 0.6543], ["Ga", 0.8618, 0.8574, 0.8834], ["O", 0.2622, 0.5284, 0.9044], ["Ga", 0.194, 0.036, 0.8763], ["O", 0.1124, 0.8032, 0.7501], ["Ga", 0.9644, 0.8258, 0.7595], ["O", 0.1805, 0.3472, 0.959], ["O", 0.8226, 0.6303, 0.6503], ["O", 0.7193, 0.6268, 0.8427], ["O", 0.4861, 0.4863, 0.648], ["O", 0.8732, 0.6652, 0.9597], ["O", 0.6415, 0.3045, 0.9598], ["Ga", 0.7783, 0.4853, 0.7296], ["O", 0.2202, 0.6719, 0.8538], ["O", 0.1707, 0.3516, 0.6466], ["Zr", 0.5136, 0.3556, 0.9298], ["Ga", 0.9771, 0.9638, 0.8208], ["Ga", 0.8292, 0.9998, 0.946], ["Ga", 0.9878, 0.6477, 0.6666], ["Ga", 0.7946, 0.0009, 0.7379], ["O", 0.9372, 0.5854, 0.7043], ["O", 0.0061, 0.9894, 0.6496], ["O", 0.1308, 0.1146, 0.8012], ["O", 0.2178, 0.3231, 0.7449], ["O", 0.5749, 0.6555, 0.9102], ["O", 0.3501, 0.3308, 0.9072], ["Ga", 0.1602, 0.1778, 0.9371], ["Ga", 0.6474, 0.9765, 0.6703], ["O", 0.5534, 0.4701, 0.7463], ["O", 0.3347, 0.5002, 0.6913], ["O", 0.6719, 0.4401, 0.9049], ["O", 0.1064, 0.1772, 0.6909], ["O", 0.0659, 0.2077, 0.9071], ["Ga", 0.0572, 0.6878, 0.8762], ["Ga", 0.3182, 0.0198, 0.9395], ["O", 0.5134, 0.1718, 0.7918], ["O", 0.0833, 0.6317, 0.9109], ["O", 0.898, 0.7206, 0.892], ["O", 0.786, 0.3501, 0.7513], ["Ga", 0.4895, 0.6744, 0.6736], ["Ga", 0.649, 0.5038, 0.6685], ["Ga", 0.9425, 0.0928, 0.6705], ["O", 0.321, 0.176, 0.9601], ["O", 0.654, 0.015, 0.7609], ["Ga", 0.2486, 0.2663, 0.8244], ["O", 0.7271, 0.1149, 0.8547], ["O", 0.5971, 0.6718, 0.7952], ["O", 0.4711, 0.1533, 0.9131], ["Ga", 0.0733, 0.2741, 0.7193], ["O", 0.7359, 0.868, 0.8575], ["O", 0.4477, 0.6167, 0.8522], ["Ga", 0.636, 0.1488, 0.9426], ["Ga", 0.5463, 0.4899, 0.787], ["Zr", 0.1754, 0.7307, 0.7833], ["O", 0.0181, 0.9792, 0.8595], ["Zr", 0.3573, 0.8753, 0.7134], ["Ga", 0.5953, 0.1757, 0.8777], ["O", 0.6161, 0.3284, 0.6488], ["O", 0.2514, 0.8913, 0.809], ["O", 0.9775, 0.5688, 0.7957], ["O", 0.9283, 0.1945, 0.7457], ["O", 0.7948, 0.0156, 0.6973], ["Ga", 0.6198, 0.7211, 0.834], ["Ga", 0.2102, 0.3507, 0.8897], ["Ga", 0.0768, 0.5599, 0.7192], ["O", 0.3053, 0.1579, 0.845], ["O", 0.4857, 0.8481, 0.887], ["Ga", 0.3533, 0.8548, 0.8628], ["O", 0.5307, 0.1102, 0.7209], ["O", 0.6359, 0.8228, 0.6494], ["O", 0.1814, 0.8491, 0.9587], ["O", 0.816, 0.6602, 0.7442]]}, "definitions": "The barrier for holes is the channel's valence edge less the insulator's, and that for electrons is the insulator's conduction edge less the channel's. By our own rule, the glass's valence edge passes over one filled level for every 20 anions, which in oxides usually puts it 0.2 to 0.7 eV under the highest, and with nitrogen can put it further. Its conduction edge passes over up to as many empty levels that are spread over fewer than ten atoms.", "run_times": ["r²SCAN and HSE06 on the channel's crystal (4 atoms): 11 s on 16 vCPUs (Intel Xeon).", "melt, quench and vibrations of the glass with PET-MAD, 6 runs (120 atoms): 2,066 to 2,532 s each on 4 vCPUs (AMD EPYC).", "r²SCAN relaxation of the glass in the DFT code, 6 runs (120 atoms): 149 to 357 s each on 16 vCPUs (AMD EPYC, Intel Xeon).", "levels of the glass in the DFT code, once with HSE06 and twice with dielectric-dependent PBE0, 6 runs (120 atoms): 392 to 522 s each on 16 vCPUs (AMD EPYC).", "melt and quench of the insulator on the channel with PET-MAD, 10 runs (302 atoms): 672 to 1,712 s each on 16 vCPUs (AMD EPYC, Intel Xeon).", "r²SCAN relaxation of the stack in the DFT code, 10 runs (392 atoms): 501 to 962 s each on 16 vCPUs (Intel Xeon)."]}